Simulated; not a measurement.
{"formula": "La7Y2", "space_group": "P-31m", "property": "Bader charges", "method": {"name": "r²SCAN, with Bader's analysis of the density", "program": "our DFT code", "known_error": "In our tests on over 100 crystals, our DFT code's and VASP's mean charges of an element differed by 0.01 e in the median, and by about 0.3 e at most, in perchlorates, where our DFT code's match a calculation with all the electrons."}, "notes": ["A Bader charge is not an oxidation state: in a salt it's usually smaller, and in an alloy it also counts how the atoms share the space.", "Our own script averages the atoms' charges, and gives any maximum of the density on a bond between two like atoms of a non-metal or metalloid to those atoms.", "The remaining notes are on the crystal's structure and ground state.", "r²SCAN can give a metal moments that are too large, or that the real one lacks, and can choose the wrong order."], "caution": "Some of these results are doubtful; see the notes after them.", "values": {"mean_charges_e": null}, "structure": {"cell": {"a": 6.532, "c": 9.135}, "sites": [["La", "1a", 0, 0, 0], ["La", "6k", 0.3346, 0, 0.3325], ["Y", "2c", "1/3", "2/3", 0]], "relaxed_in": "r²SCAN", "starting_structure": "a calculated one from the Alexandria database"}, "ground_state": {"method": "r²SCAN", "program": "our DFT code", "energy_above_hull_meV_per_atom": 17, "magnetic_order": "ferromagnetic"}, "notes_on_the_results": {"notes": ["A run for this analysis departs from the ground state's: a moment differs by 0.84 μB. So one of the two isn't converged, or they are in different states. For that reason its figures, which follow, don't count as the crystal's values.", "Bader charges, in e, as each element's mean: La −0.01 and Y +0.02.", "The atoms' regions have mean volumes, in Å³, of: La 38.1 and Y 35.5."]}, "run_times": {"this_property": ["Our DFT code, r²SCAN single point with Bader charges, 2 runs (9 atoms, 384 k-points, spin-polarised): 47 to 50 s each on 16 vCPUs (AMD EPYC)."]}}